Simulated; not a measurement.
{"formula": "YbAuSb", "space_group": "P6_3mc", "property": "optical response and colour of a metal", "method": {"name": "r²SCAN", "program": "dft", "known_error": "In our tests on 21 metals, its reflectance near 633 nm missed the measured one by 4 percentage points in the median, but by 19 to 28 in copper, TiN and AuAl₂, and in an earlier test by 38 in VN."}, "notes": ["The spectrum is that of independent particles, without local fields or spin–orbit coupling. The free electrons' damping isn't calculated, but taken as 0.1 eV. The transitions between bands are smeared by 0.1 eV, and their lifetimes, which would smooth peaks and dips, are left out.", "A reflectance is a flat surface's at normal incidence, and the colour is that of its mirror reflection in daylight. They and ε are means over polarisations. The film is free-standing and has that mean ε, and the sunlight is AM1.5G. The sphere is far smaller than the wavelength, and a value for a range is a mean over photon energy.", "r²SCAN puts the filled d bands of Au too high, so any transitions from them begin too low, in a true metal by some tenths of an eV. Correlation, which makes the electrons of a narrow f band heavier, is left out, so the real plasma energies are probably lower. r²SCAN misplaces the f levels of Yb, so the transitions from or to them are unreliable.", "The remaining notes are on the crystal's structure and ground state.", "A real form can lie above another if it is made at high pressure or temperature. DFT can also misrank two forms, as r²SCAN puts rutile above anatase, and hcp Co above bcc.", "r²SCAN binds trivalent Yb too weakly, by about 0.6 eV for each Yb atom beyond its usual error, and divalent YbCl₂ by 0.4, in our tests against measurement."], "caution": "Some of these results are doubtful; see the notes after them.", "values": {"unscreened_plasma_energy_of_free_electrons_eV": null, "polarisation_of_plasmon_and_onset": "none, as they are those of the mean ε", "lowest_plasmon_eV": null, "interband_onset_eV": null, "reflectance_percent": {"450 nm": 54, "550 nm": 47, "633 nm": 43, "650 nm": 43}, "permittivity_at_633_nm": {"ε1": 15, "ε2": 14}, "interband_ε2": {"0.5 eV": 25, "0.75 eV": 21, "1 eV": 18, "1.25 eV": 15, "1.5 eV": 12, "2 eV": 14, "3 eV": 23, "5 eV": 8.0}, "colour_CIELAB": {"L*": 74, "a*": -1, "b*": -7, "C*": 7}, "sunlight_absorbed_by_an_opaque_piece_percent": 53, "daylight_through_a_10_nm_film_percent": 23, "width_of_hyperbolic_range_eV": 0.0, "absorption_of_a_small_sphere_in_water_um2_per_um3": {"400 to 700 nm": 8.1, "700 to 1350 nm": 4.3}, "mean_interband_ε2_from_800_to_2500_nm": 18}, "structure": {"cell": {"a": 4.67, "c": 7.652}, "sites": [["Yb", "2a", 0, 0, 0], ["Au", "2b", "1/3", "2/3", 0.1857], ["Sb", "2b", "1/3", "2/3", 0.7774]], "relaxed_in": "r²SCAN", "starting_structure": "a measured one from the Crystallography Open Database"}, "ground_state": {"method": "r²SCAN", "program": "dft", "energy_above_hull_meV_per_atom": 21, "magnetic_order": "none"}, "notes_on_the_results": {"notes": ["In this method it is a semimetal, whose few free carriers depend on how the Fermi level is smeared. Their plasma energy comes out about 1.3 eV (1.5 across c and 0.9 along c), which is too rough to count as a value, and the plasmon gets none either.", "Up to 8 eV, the mean ε₂ of the transitions between bands has local peaks of 28 at 0.6 eV and 25 at 2.8 eV. It is already over 1 at 0.3 eV, the lowest energy that is looked at, so no onset is given.", "The absorption of a small sphere of it in water has no strong, clear peak between 0.5 and 5 eV, but rises to 57 μm² per μm³ by 5 eV. The sphere's plasmon needs ε₁ near −3.5 and a small ε₂.", "From 5.46 eV to 6.29 eV, ε₁ is negative for one polarisation and positive for another, and that is the widest of several such stretches. But to count as hyperbolic it has to be larger in size than ε₂ in both, and no such range is 0.05 eV wide. Within that stretch it comes nearest at 6.12 eV, where ε is −1.6 + 5.5i across c and 0.48 + 5.1i along c.", "The remaining notes are on the crystal's structure and ground state.", "The crystal lies 21 meV per atom above another structure of this formula, one from OQMD in space group F-43m.", "r²SCAN puts ytterbium's filled 4f states too high, which often closes a gap. In that functional the crystal's electrons nearly fill whole bands, so the real one may well be a semiconductor.", "Spin–orbit coupling takes the ground state's density of states at the Fermi level from 0.15 to 0.25 per eV per atom."]}, "run_times": {"this_property": ["r²SCAN single point with independent-particle optics (6 atoms, 486 k-points, 51 empty bands): 30 min on 4 vCPUs (AMD EPYC)."]}}